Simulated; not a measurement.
{"formula": "K2NaCaCl5", "space_group": "Cmc2_1", "property": "electric field gradients and quadrupole couplings", "method": {"name": "r²SCAN+rVV10", "program": "dft", "known_error": "In our tests on 74 crystals, 83 quadrupole couplings of various elements lay typically 10% from the measured ones, and within 25% four times in five, though small ones can be far off."}, "notes": ["The gradients are for atoms at rest. Vzz is the tensor's principal value of largest size. A coupling is the size of eQVzz/h, for the isotope's tabulated quadrupole moment Q (Stone, IAEA, INDC(NDS)-0833, 2021). A site's number counts its element's sites in the structure's order.", "The remaining notes are on the crystal's structure and ground state.", "The gap of a halide in r²SCAN+rVV10 is typically 25 to 35% too narrow, by our tests."], "caution": "Some of these results are doubtful; see the notes after them.", "structure": {"cell": {"a": 4.169, "b": 17.522, "c": 13.444}, "sites": [["K", "4a", 0, 0.0945, 0], ["K", "4a", 0, 0.1333, 0.3762], ["Na", "4a", 0, 0.4694, 0.2165], ["Ca", "4a", 0, 0.218, 0.6543], ["Cl", "4a", 0, 0.0682, 0.6113], ["Cl", "4a", 0, 0.2705, 0.017], ["Cl", "4a", 0, 0.3051, 0.2858], ["Cl", "4a", 0, 0.371, 0.6787], ["Cl", "4a", 0, 0.4948, 0.9018]], "relaxed_in": "r²SCAN+rVV10", "starting_structure": "a calculated one from the Alexandria database"}, "values": {"sites": {"K1": {"Vzz_1e21_V_per_m2": -1.82, "asymmetry": 0.62, "isotope": "39K", "quadrupole_coupling_size_MHz": 2.65, "highest_NQR_line_MHz": 1.41}, "K2": {"Vzz_1e21_V_per_m2": -0.96, "asymmetry": 0.99, "isotope": "39K", "quadrupole_coupling_size_MHz": 1.4, "highest_NQR_line_MHz": 0.808}, "Na": {"Vzz_1e21_V_per_m2": -1.08, "asymmetry": 0.88, "isotope": "23Na", "quadrupole_coupling_size_MHz": 2.73, "highest_NQR_line_MHz": 1.53}, "Ca": {"Vzz_1e21_V_per_m2": 1.55, "asymmetry": 0.74, "isotope": "43Ca", "quadrupole_coupling_size_MHz": 1.53, "highest_NQR_line_MHz": 0.309}, "Cl1": {"Vzz_1e21_V_per_m2": 2.21, "asymmetry": 0.59, "Vzz_axis": "at 72° to its shortest bond (to Na)", "isotope": "35Cl", "quadrupole_coupling_size_MHz": 4.37, "highest_NQR_line_MHz": 2.31}, "Cl2": {"Vzz_1e21_V_per_m2": -3.28, "asymmetry": 0.75, "Vzz_axis": "towards a neighbouring K", "isotope": "35Cl", "quadrupole_coupling_size_MHz": 6.48, "highest_NQR_line_MHz": 3.53}, "Cl3": {"Vzz_1e21_V_per_m2": 1.87, "asymmetry": 0.5, "Vzz_axis": "along a", "isotope": "35Cl", "quadrupole_coupling_size_MHz": 3.7, "highest_NQR_line_MHz": 1.92}, "Cl4": {"Vzz_1e21_V_per_m2": 2.1, "asymmetry": 0.61, "Vzz_axis": "towards a neighbouring Ca", "isotope": "35Cl", "quadrupole_coupling_size_MHz": 4.15, "highest_NQR_line_MHz": 2.2}, "Cl5": {"Vzz_1e21_V_per_m2": -0.7, "asymmetry": 0.41, "Vzz_axis": "at 24° to its shortest bond (to Na)", "isotope": "35Cl", "quadrupole_coupling_size_MHz": 1.39, "highest_NQR_line_MHz": 0.713}}}, "ground_state": {"method": "r²SCAN+rVV10", "program": "dft", "energy_above_hull_meV_per_atom": 36, "magnetic_order": "none"}, "notes_on_the_results": {"notes": ["By Löwdin's projections, Cl1's p orbital along the axis of Vzz holds 1.87 electrons, and the two across it 1.91 each on average; Cl2's p orbital along the axis of Vzz holds 1.91 electrons, and the two across it 1.87 each on average; Cl4's p orbital along the axis of Vzz holds 1.87 electrons, and the two across it 1.92 each on average. These counts move charge from anions to cations, so they compare only between sites with like neighbours, and to about 0.03 electron. In our tests an imbalance of under 0.2 electron followed the gradient poorly.", "Where the asymmetry is near 1, Vzz's sign and axis say little.", "The remaining notes are on the crystal's structure and ground state.", "The crystal's relaxation moved far from the starting structure."]}, "run_times": {"this_property": ["r²SCAN+rVV10 single point with electric field gradients (18 atoms, 96 k-points): 28 s on 16 vCPUs (Intel Xeon).", "r²SCAN+rVV10 single point (18 atoms, 96 k-points): 38 s on 16 vCPUs (Intel Xeon).", "Together these used 18 vCPU-minutes."]}}